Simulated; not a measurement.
{"material": "A free film of rutile (P4₂/mnm) TiO2 with (110) faces, 4 layers of cations thick, in a 2×1 cell, at its crystal's own lattice, with 1 × (H2O taken up) on each face of the cell", "series": ["A free film of a compound in the phase rutile (P4₂/mnm) with (110) faces, 4 layers of cations thick, in a 2×1 cell, at its crystal's own lattice, with 1 × (H2O taken up) on each face of the cell. What changes is the compound.", "A free film of rutile (P4₂/mnm) TiO2 with (110) faces, 4 layers of cations thick, in a 2×1 cell, at its crystal's own lattice, with n × (H2O taken up) on each face of the cell. What changes is the number n.", "A free film of rutile (P4₂/mnm) TiO2 with (110) faces, 4 layers of cations thick, in a 2×1 cell, at its crystal's own lattice, with both faces ended alike. What changes is the ending."], "method": "Plane-wave PAW DFT in VASP 6.6.1, with static nuclei and a 600 eV cutoff, on a neutral periodic film of Ti16O34H4 with 14 Å of vacuum and a dipole correction. It was cut from the crystal's r²SCAN+rVV10 structure (indexed on a cell of 4.584, 4.584 and 2.951 Å at 90.0°, 90.0° and 90.0°), with a face of 5.901 × 6.483 Å at 90.0°. Energies are on a 2×1 k-mesh that is shifted off Γ. Levels are on a 2×2 one with Γ, which can miss a band's edge, and so are HSE06's energies, as differences from r²SCAN+rVV10's. One-shot HSE06 is HSE06's energy and levels on r²SCAN+rVV10's orbitals, without self-consistency. There is no vibrational energy, substrate or electrode. The learned potential PET-MAD, with an electrostatic term of ours, relaxed 453 arrangements of a face on 1 cut of the crystal, with the inside held, and then 48 whole films. It also relaxed 3 starts made from the forms that like films take at another thickness or strain, in a smaller cell or in a like compound. With steps from PET-MAD, r²SCAN+rVV10 relaxed 1 structure. No larger cell was searched, and no other phase unless this film or a like one fell into it. Its cations were cut only as they can be in the face's smallest cell. Every atom was free, with no symmetry. The other functionals' values are single points on that structure and on its crystal's. By our own marks, a film keeps its phase if at most a twentieth of its middle layers' bonds break, as few are new, and as vectors they lie within 0.35 Å of the crystal's on average. A bond that moves by over 1.2 Å counts as broken.", "known_errors": ["r²SCAN+rVV10's adsorption energies of water, with no vibrations, against 10 heats measured on oxides' powders: 39% off on average (our mark is 25%), and 10 are too large in size; the changes between them are 59% off (mark 50%), and 26 of 33 go the right way. This missed our marks.", "r²SCAN+rVV10's adsorption energies of water and ammonia, with no vibrations, against 6 from thermal desorption off single faces of TiO2 and MgO: 24% off on average (our mark is 25%), and 5 are too large in size; the changes between them are 40% off (mark 50%), and 6 of 6 go the right way. This met our marks.", "r²SCAN+rVV10's surface energies with water, against 7 measured on powders: 62% off on average (our mark is 25%), and 0 are too large in size; the changes between them are 92% off (mark 50%), and 13 of 17 go the right way. This missed our marks.", "The crystals' ionisation energies in HSE06, one-shot or self-consistent, against 9 from photoemission on oxides and GaN: 7% off on average (our mark is 10%), and 3 are too large in size; the changes between them are 71% off (mark 50%), and 24 of 27 go the right way. This missed our marks.", "A search with twice the effort, from another seed, found a lower form, by over 0.02 J/m², in 3 of 34 films with an ending or moved ions that keep their phase. The largest gain was 0.09 J/m², or 8% of their mean surface energy.", "The records give the forms so found, but a film with no such start may have missed as much.", "With hydrogen on the faces, the levels depend on which of several nearly tied arrangements is lowest. In 33 of our first 94 watered films with several forms, those within 0.1 eV of each other differed by over 0.5 eV in the vacuum's step, and by up to 1.9 eV, or 30% of an ionisation energy.", "In PBEsol, Quantum ESPRESSO's energies for each area differ from VASP's by 1.1% on average, in 82 of our bare films.", "On average over the 83 of our bare TiO2 films that had both, one-shot HSE06 differs from self-consistent HSE06 by 1.2% in the energy for each area, -0.04 eV (-0.4%) in the ionisation energy and +0.40 eV (+10.1%) in the gap.", "All these functionals put the anatase, brookite and α-PbO₂-type crystals under rutile, but calorimetry has the first two 27 and 7 meV per cation over it (Ranade et al., 2002), so comparisons of TiO2's phases are biased against rutile."], "thickness_at_the_crystal's_density_nm": 1.3, "r²SCAN+rVV10_phase": "Of the 60 bonds that its middle has as cut, it has broken 0, and it has made 0 new. As vectors they lie 0.17 Å from the crystal's. The coordination there is 5.6. So it keeps its phase.", "energies": {"about": "The film's energy over that of its crystal and the gases, for the area of its two faces, so it's their mean. The cell takes up 2 H2O, as free molecules at 0 K.", "surface_energy_J_per_m2": {"r²SCAN+rVV10": 0.411, "r²SCAN": 0.24, "PBEsol": 0.175, "LDA": 0.27, "one-shot HSE06": 0.183, "HSE06": 0.192, "spread_as_percent_of_the_main_value": 57}, "the_compound's_usual_phase": "rutile (P4₂/mnm)", "the_film's_energy_over_that_phase's_crystal_and_the_gases_meV_per_cation": {"r²SCAN+rVV10": 122.7, "r²SCAN": 71.6, "PBEsol": 52.3, "LDA": 80.7, "one-shot HSE06": 54.5, "HSE06": 57.2}, "coverage": "2.61 × (H2O taken up) per nm²", "energy_of_the_change_from_the_bare_film_eV": {"for": "each (H2O taken up)", "r²SCAN+rVV10": -1.009, "r²SCAN": -0.854, "PBEsol": -0.832, "LDA": -1.195, "one-shot HSE06": -0.669, "HSE06": -0.683, "methods_agree_on_the_sign": "yes"}}, "r²SCAN+rVV10_stress": {"about": "The film's stress beyond its crystal's, as the mean of its two faces. It's positive where a face would shrink, and x is along the cell's first axis.", "surface_stress_N_per_m": {"xx": 1.23, "yy": 1.93, "xy": 0.02}}, "levels_eV": {"the_top's_vacuum_over_the_bottom's": {"r²SCAN+rVV10": -0.01, "r²SCAN": -0.01, "PBEsol": -0.01, "LDA": -0.01, "HSE06": -0.01}, "about_the_edges": "Against the vacuum beside each face. The film's own edges are its last filled and first empty levels, wherever in the film they lie. The crystal's edges are those of the bulk, placed by the mean potential at the middle layers' cations, so they leave out surface states and confinement.", "the_film's_own_edges": {"r²SCAN+rVV10": {"top": {"ionisation_energy": 6.58, "electron_affinity": 4.11}, "bottom": {"ionisation_energy": 6.59, "electron_affinity": 4.12}, "gap": 2.47}, "one-shot HSE06": {"top": {"ionisation_energy": 7.27, "electron_affinity": 3.2}, "bottom": {"ionisation_energy": 7.28, "electron_affinity": 3.21}, "gap": 4.07}, "HSE06": {"top": {"ionisation_energy": 7.32, "electron_affinity": 3.67}, "bottom": {"ionisation_energy": 7.33, "electron_affinity": 3.68}, "gap": 3.65}}, "the_crystal's_edges": {"r²SCAN+rVV10": {"top": {"ionisation_energy": 6.35, "electron_affinity": 4.15}, "bottom": {"ionisation_energy": 6.36, "electron_affinity": 4.16}, "gap": 2.2}, "one-shot HSE06": {"top": {"ionisation_energy": 7.03, "electron_affinity": 3.22}, "bottom": {"ionisation_energy": 7.03, "electron_affinity": 3.23}, "gap": 3.81}, "HSE06": {"top": {"ionisation_energy": 7.07, "electron_affinity": 3.7}, "bottom": {"ionisation_energy": 7.08, "electron_affinity": 3.7}, "gap": 3.37}}, "change_in_the_crystal's_ionisation_energy_from_the_bare_film_as_the_faces'_mean": {"r²SCAN+rVV10": -1.12, "one-shot HSE06": -1.12, "HSE06": -1.14, "methods_agree_on_the_sign": "yes"}}, "r²SCAN+rVV10_structure": {"about": "Coordinations are Hoppe's effective ones, with their weighted bond lengths. An anion's charge is Bader's, with its hydrogens'. A face's anions are those down to 1.2 Å under its outer layer of cations.", "space_group_within_0.05_A": "P-1", "its_cut_leaves_two_like_faces": true, "the_crystal": {"coordination": 6.0, "bond_A": 1.954, "bader_charge_e": 2.37, "anions": ["8 O on 3 cations at 1.95 Å, -1.19 e"]}, "layers_of_cations_from_the_top": {"coordination": [5.3, 5.6, 5.6, 5.3], "bond_A": [1.93, 1.942, 1.942, 1.93], "bader_charge_e": [2.32, 2.35, 2.35, 2.32]}, "spacings_between_them_A": [3.247, 3.331, 3.247], "their_changes_from_the_crystal's_percent": [0.2, 2.8, 0.2], "each_face's_anions_and_any_foreign_ones_inside": {"top": ["2 O on 2 cations at 1.84 Å, -1.08 e", "4 O on 3 cations at 1.97 Å, -1.20 e", "1 OH2 on 1 cation at 2.25 Å, +0.04 e"], "bottom": ["2 O on 2 cations at 1.84 Å, -1.08 e", "4 O on 3 cations at 1.97 Å, -1.20 e", "1 OH2 on 1 cation at 2.25 Å, +0.04 e"]}, "cell_A": [[5.901, 0.0, 0.0], [0.0, 6.483, 0.0], [0.0, 0.0, 28.9]], "fractional_positions": {"H": "0.1142 0.4818 0.7582; 0.9929 0.2804 0.7418; 0.0047 0.2216 0.2583; 0.8833 0.0204 0.2418", "O": "0.9849 0.4319 0.7412; 0.9987 0.0147 0.7150; 0.4989 0.0007 0.7146; 0.2490 0.6843 0.6761; 0.7482 0.6863 0.6744; 0.2566 0.3033 0.6700; 0.7421 0.3039 0.6700; 0.9996 0.9892 0.6269; 0.4984 0.9879 0.6265; 0.9996 0.5024 0.6010; 0.4985 0.5068 0.5994; 0.7486 0.1963 0.5583; 0.2494 0.1962 0.5582; 0.7498 0.8028 0.5561; 0.2483 0.8029 0.5560; 0.4991 0.4964 0.5119; 0.9988 0.4960 0.5118; 0.9992 0.0053 0.4882; 0.4989 0.0049 0.4880; 0.7498 0.6984 0.4440; 0.2482 0.6985 0.4439; 0.7487 0.3051 0.4418; 0.2495 0.3051 0.4416; 0.4995 0.9945 0.4005; 0.9985 0.9988 0.3989; 0.4996 0.5136 0.3734; 0.9983 0.5121 0.3731; 0.2557 0.1976 0.3300; 0.7413 0.1981 0.3299; 0.2497 0.8150 0.3255; 0.7490 0.8171 0.3238; 0.4990 0.5007 0.2854; 0.9992 0.4867 0.2850; 0.0128 0.0701 0.2588", "Ti": "0.7469 0.9937 0.6771; 0.2505 0.9950 0.6770; 0.9976 0.4954 0.6648; 0.4988 0.4962 0.6608; 0.9989 0.9986 0.5641; 0.4988 0.9982 0.5633; 0.2469 0.4992 0.5516; 0.7507 0.4993 0.5515; 0.7509 0.0019 0.4484; 0.2471 0.0017 0.4484; 0.4989 0.5030 0.4367; 0.9988 0.5026 0.4359; 0.4992 0.0052 0.3392; 0.0004 0.0059 0.3351; 0.7473 0.5064 0.3229; 0.2510 0.5076 0.3228"}}, "run_times": ["a crystal's r²SCAN+rVV10 relaxation in VASP, with steps from PET-MAD, 2 runs (6 atoms): 218 to 370 s each on 8 vCPUs (AMD EPYC, Intel Xeon).", "a search of the faces with the learned potential PET-MAD, 5 runs (24 to 54 atoms): 127 to 359 s each on 16 vCPUs (AMD EPYC, Intel Xeon).", "a film's r²SCAN+rVV10 relaxation in VASP, with steps from PET-MAD (24 atoms): 396 s on 8 vCPUs (Intel Xeon).", "a film's r²SCAN+rVV10 relaxation in VASP, with steps from PET-MAD (54 atoms): 731 s on 16 vCPUs (AMD EPYC).", "relaxations with the learned potential PET-MAD, 2 runs (54 atoms): 36 to 41 s each on 8 vCPUs (AMD EPYC).", "a film's single points in VASP, in r²SCAN+rVV10, r²SCAN, PBEsol and the LDA, with Bader's charges by critic2 (54 atoms): 1,637 s on 16 vCPUs (AMD EPYC).", "a film's one-shot HSE06 single point in VASP, after one in r²SCAN+rVV10, 2 runs (24 to 54 atoms): 349 to 1,154 s each on 16 vCPUs (AMD EPYC).", "a film's HSE06 single point in VASP, after one in r²SCAN+rVV10 (54 atoms): 6,429 s on 32 vCPUs (Intel Xeon).", "a crystal's single points in VASP, in r²SCAN+rVV10, r²SCAN, PBEsol and the LDA, with Bader's charges by critic2, 3 runs (6 to 12 atoms): 115 to 170 s each on 8 vCPUs (AMD EPYC).", "a crystal's one-shot HSE06 single point in VASP, after one in r²SCAN+rVV10, 3 runs (6 to 12 atoms): 105 to 351 s each on 8 vCPUs (AMD EPYC).", "a crystal's HSE06 single point in VASP, after one in r²SCAN+rVV10, 2 runs (6 to 12 atoms): 1,236 to 2,568 s each on 16 vCPUs (AMD EPYC).", "a crystal's HSE06 single point in VASP, after one in r²SCAN+rVV10 (6 atoms): 2,179 s on 32 vCPUs (AMD EPYC).", "a film's single points in VASP, in r²SCAN+rVV10, r²SCAN, PBEsol and the LDA, with Bader's charges by critic2 (24 atoms): 628 s on 8 vCPUs (AMD EPYC).", "a film's HSE06 single point in VASP, after one in r²SCAN+rVV10 (24 atoms): 3,894 s on 16 vCPUs (AMD EPYC).", "a crystal's r²SCAN+rVV10 relaxation in VASP, with steps from PET-MAD, 2 runs (12 to 24 atoms): 394 to 976 s each on 16 vCPUs (AMD EPYC, Intel Xeon).", "a molecule's r²SCAN+rVV10 relaxation in VASP, and its single points in the other functionals (3 atoms): 457 s on 16 vCPUs (AMD EPYC)."]}